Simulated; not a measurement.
{"property": "core-level binding energies and their shifts (XPS)", "surface": "amorphous SiO₂ with 4.1 OH per nm²", "species": "What this step leaves on the surface.", "step": "Alkene elimination, on amorphous SiO₂ with 4.1 OH per nm²: first SiH₂(NEt₂)₂ binds at O–H and loses NEt₂ as HNEt₂; and in this step the grafted group's NEt₂ loses an alkene", "equation": "O–SiH₂(NEt₂)* → O–SiH₂(NHEt)* + CH₂=CH₂", "notation": "A star marks what is bound to the surface. The atoms before a grafted atom count the surface's hydrogens that its ligands have taken, and it may be bonded to more. NEt₂ is diethylamido.", "molecules": ["SiH₂(NEt₂)₂, bis(diethylamino)silane (BDEAS)"], "structure_from": "r²SCAN+rVV10 in our DFT code relaxed it, after a search with a learned potential. In that functional the step's energy is +0.98 eV, where a negative one is downhill. That doesn't show that the step occurs, and the product may have lower forms.", "series": ["Core levels after a step on several surfaces: first SiH₂(NEt₂)₂ binds at X–H and loses NEt₂ as HNEt₂; and in this step the grafted group's NEt₂ loses an alkene, changing the surface"], "slab": "The slab was cut from a glass that the learned potential PET-MAD-S 1.6 quenched from the melt, and that r²SCAN+rVV10 relaxed to zero stress. Its lower part is held, and the cut bonds there are capped with H or OH. That potential chose which silanols to condense, and annealed the top, and r²SCAN+rVV10 then chose among several forms. Here its cell has 60 O, 30 Si, 19 H, N and 2 C in all, on 1.45 nm², which makes 0.69 of the added species per nm². This is one patch of 1.5 nm² of one glass, whose sites differ from each other and from other patches'. It has strained small rings, and hollows about 5 Å deep. The clean face is metastable, as a rearranged form of a slab of 101 atoms lies about 1.6 eV lower in r²SCAN+rVV10.", "definition": "A binding energy is the energy that takes one electron out of that atom's core shell, with the other electrons relaxed and the nuclei held, as in the main line of an X-ray photoelectron spectrum (XPS). It counts from the clean face's vacuum level, with the substrate's own lines held where they are on the clean face, as spectra are aligned in practice. A measured spectrum counts from the sample's Fermi level, and so lies several eV lower, so it's the distances between the lines here, the substrate's included, that compare with one. A shift is this line less the other, so that a positive one is a higher binding energy. Its initial-state part is the change in the depth of the shell's Kohn–Sham level without a hole, and its final-state part is the rest, which is negative where the hole is better screened. Satellites, multiplets and vibrations are left out.", "method": "Plane-wave PAW DFT in VASP 6.6.1, in r²SCAN, HSE06 and PBEsol, all on that one structure, with a cutoff of 450 eV, real-space projectors, Gaussian smearing of 0.05 eV, the Γ point, and the Coulomb kernel cut off across the vacuum. The PAW files are O, Si_GW, H, N_GW and C. Each energy is the difference of two self-consistent total energies, with and without the hole (ΔSCF). The hole is spherical and has no spin, and the rest of the core is frozen. The runs have no spin. The electron leaves the slab. Our own classical correction turns the thin slab, with a hole in every cell, into a thick solid with one hole. It treats the hole as a charge in a layered dielectric (after Komsa and Pasquarello, Phys. Rev. Lett. 110, 095505, 2013), whose permittivity is the slab's own answer to a field in r²SCAN. With a hole the bands' fillings are held, with few or no empty bands, so VASP's warnings of too few bands and of their order are expected. The energy is minimised until a step gains under 3 meV, or for at most 16 steps (twice, if those still gain over 30), in PBEsol from the ground state's orbitals, and then in each other functional from the last one's. That aims at the state which grows out of the ground state, though where the hole pulls an empty level down, electrons can drift into it. Charges are Bader's, from critic2, and count the hole's own. They're only a rough guide to a shift, since a hole makes its atom's basin swell, and the border between two atoms of one element moves easily. So a species' gain of Bader electrons overstates what the hole draws from the slab, most of all where its atom is bonded to the surface. A bond here is a distance within about 0.4 Å of the sum of two covalent radii. For H that is 0.3 Å, so a line's fragment may be named without an H that bridges to the surface.", "scale": "The calculation gives only differences, so each functional is made to match one measured line of each element, which no shift depends on: Si 2p3/2 at 107.1 eV in SiH4 gas (our estimate from the 107.3 eV that Ozaki et al., 2016 give for Si 2p, which we take for the doublet's centre); N 1s at 405.52 eV in NH3 gas (as given by Jana and Herbert, 2023); C 1s at 290.84 eV in CH4 gas (as given by Wang and Chong, 2025); O 1s at 539.9 eV in H2O gas (as given by Ozaki et al., 2016).", "known_errors": "Our lab check was on OH, water and small molecules on oxides, half of them on TiO₂. r²SCAN missed 14 measured shifts between two lines of one element in one sample by 0.30 eV on average, or 11% of their mean size (HSE06 by 0.31 eV and PBEsol by 0.29 eV), and by 1.1 at most, and had the right sign in 14 of the 14 of 0.2 eV or more. It missed 4 distances between lines of unlike elements by 0.34 eV on average, or 0.16% (HSE06 by 0.26 eV and PBEsol by 0.53 eV), and by 0.5 at most. That met our own marks. It had no case like this one, with such a species on this sort of substrate, so these values' errors may be larger. On the molecules by which we chose the PAW files, r²SCAN's shifts differed on average from those of all-electron PySCF, whose whole core relaxes, by 0.18 eV for Si (7%; 6 molecules; 0.11 eV in the final-state part alone), 0.04 eV for N (1%; 8 molecules; 0.02 eV in the final-state part alone), 0.05 eV for C (1%; 10 molecules; 0.03 eV in the final-state part alone) and 0.03 eV for O (2%; 8 molecules; 0.05 eV in the final-state part alone). In tests on a few insulators and semiconductors, a line moved by 0.03 eV on average and 0.16 at most with the holes twice as far apart, at the same coverage (21 holes, in PBEsol); by 0.03 eV on average and 0.10 at most with a thicker slab (9 holes, in PBEsol); by 0.01 eV on average and 0.08 at most with a finer k-mesh (15 holes, in PBEsol); by 0.03 eV on average and 0.13 at most with a cutoff of 600 eV and exact projectors (9 holes, in r²SCAN). Between our thin slabs of one compound, the distance of the substrate's own lines from each other varies by up to about 0.4 eV (0.7 in SrTiO₃). No shift of a surface species from a free molecule was checked against measurements, and such a one also has the error of the face's vacuum level. The lines are for this coverage, and include the field of the species in the other cells. In three PBEsol tests outside metals, a quarter of the coverage moved a line by 0.14 to 0.37 eV, or 14 to 27% of the species' change to the vacuum level. A line also depends on its structure: bonds 0.02 Å shorter moved one molecule's Hf 4f by 0.22 eV.", "substrate": {"about": "Its own lines are of a hole on one atom near the clean slab's middle, which is only 5 Å under its outermost atoms, moved by their initial-state shifts to the mean of that element's atoms there.", "binding_energy_eV": {"Si 2p3/2": {"r²SCAN": 108.86, "HSE06": 108.91, "PBEsol": 108.59}, "O 1s": {"r²SCAN": 538.2, "HSE06": 538.17, "PBEsol": 538.16}}, "standard_deviation_of_those_atoms'_levels_in_r²SCAN_eV": {"Si": 0.18, "O": 0.16}, "electronic_permittivity_in_the_slab's_middle_in_r²SCAN": 2.3, "change_of_the_vacuum_level_from_the_clean_face's_in_r²SCAN_eV": 0.17}, "lines": [{"line": "Si 2p3/2", "atom": "Si1", "which_is": "Si in C2H8NSi, bonded to 2 H and N, and to O of the surface", "atoms_like_it_with_itself": 1, "bond_lengths_ang": {"H": [1.48, 1.48], "N": [1.75], "surface O": [1.63]}, "height_over_the_clean_face's_outermost_heavy_atom_ang": 0.4, "binding_energy_eV": {"r²SCAN": 107.54, "HSE06": 107.57, "PBEsol": 107.42}, "shifts": [{"from": "the substrate's own line", "eV": {"r²SCAN": -1.32, "HSE06": -1.35, "PBEsol": -1.17}, "initial-state_part_in_r²SCAN_eV": -1.38, "final-state_part_in_r²SCAN_eV": 0.06}, {"from": "free SiH2(NEt2)2's Si bonded to 2 H and 2 N", "eV": {"r²SCAN": 1.42, "HSE06": 1.4, "PBEsol": 1.35}, "initial-state_part_in_r²SCAN_eV": 1.62, "final-state_part_in_r²SCAN_eV": -0.2}], "in_r²SCAN": {"bader_charge_without_and_with_the_hole_e": [2.9, 2.51], "species'_gain_of_bader_electrons_with_the_hole": 0.23, "correction_for_the_hole's_images_already_included_eV": 2.38}}, {"line": "N 1s", "atom": "N2", "which_is": "N in C2H8NSi, bonded to H, C and Si", "atoms_like_it_with_itself": 1, "bond_lengths_ang": {"H": [1.02], "C": [1.49], "Si": [1.75]}, "hydrogen_bonds": ["accepted from O, 1.68 Å from the H"], "height_over_the_clean_face's_outermost_heavy_atom_ang": -0.6, "binding_energy_eV": {"r²SCAN": 404.5, "HSE06": 404.52, "PBEsol": 404.55}, "shifts": [{"from": "free SiH2(NEt2)2's N bonded to 2 C and Si", "eV": {"r²SCAN": 0.96, "HSE06": 0.95, "PBEsol": 0.84}, "initial-state_part_in_r²SCAN_eV": 1.3, "final-state_part_in_r²SCAN_eV": -0.34}], "in_r²SCAN": {"bader_charge_without_and_with_the_hole_e": [-1.56, -1.37], "species'_gain_of_bader_electrons_with_the_hole": 0.14, "correction_for_the_hole's_images_already_included_eV": 2.3}}, {"line": "C 1s", "atom": "C3", "which_is": "C in C2H8NSi, bonded to 2 H, N and C", "atoms_like_it_with_itself": 1, "bond_lengths_ang": {"H": [1.09, 1.1], "N": [1.49], "C": [1.52]}, "height_over_the_clean_face's_outermost_heavy_atom_ang": -0.2, "binding_energy_eV": {"r²SCAN": 291.55, "HSE06": 291.57, "PBEsol": 291.51}, "shifts": [{"from": "free SiH2(NEt2)2's C bonded to 2 H, N and C", "eV": {"r²SCAN": 0.38, "HSE06": 0.37, "PBEsol": 0.33}, "initial-state_part_in_r²SCAN_eV": 0.89, "final-state_part_in_r²SCAN_eV": -0.51}], "in_r²SCAN": {"bader_charge_without_and_with_the_hole_e": [0.31, -0.77], "species'_gain_of_bader_electrons_with_the_hole": 0.09, "correction_for_the_hole's_images_already_included_eV": 2.33}}, {"line": "C 1s", "atom": "C4", "which_is": "C in C2H8NSi, bonded to 3 H and C", "atoms_like_it_with_itself": 1, "bond_lengths_ang": {"H": [1.09, 1.09, 1.09], "C": [1.52]}, "height_over_the_clean_face's_outermost_heavy_atom_ang": -0.7, "binding_energy_eV": {"r²SCAN": 290.14, "HSE06": 290.16, "PBEsol": 290.11}, "shifts": [{"from": "free SiH2(NEt2)2's C bonded to 3 H and C", "eV": {"r²SCAN": -0.06, "HSE06": -0.06, "PBEsol": -0.12}, "initial-state_part_in_r²SCAN_eV": 0.46, "final-state_part_in_r²SCAN_eV": -0.52}], "in_r²SCAN": {"bader_charge_without_and_with_the_hole_e": [0.02, -1.12], "species'_gain_of_bader_electrons_with_the_hole": 0.07, "correction_for_the_hole's_images_already_included_eV": 2.29}}, {"line": "O 1s", "atom": "O5", "which_is": "surface O bonded to Si, and to Si of the species", "atoms_like_it_with_itself": 1, "bond_lengths_ang": {"Si": [1.61], "species Si": [1.63]}, "height_over_the_clean_face's_outermost_heavy_atom_ang": -0.4, "binding_energy_eV": {"r²SCAN": 538.11, "HSE06": 538.07, "PBEsol": 538.11}, "shifts": [{"from": "the substrate's own line", "eV": {"r²SCAN": -0.09, "HSE06": -0.1, "PBEsol": -0.05}, "initial-state_part_in_r²SCAN_eV": -0.2, "final-state_part_in_r²SCAN_eV": 0.11}], "in_r²SCAN": {"bader_charge_without_and_with_the_hole_e": [-1.63, -0.9], "correction_for_the_hole's_images_already_included_eV": 2.28}}], "agreement_of_the_functionals": {"shifts_whose_sign_they_agree_on": 4, "shifts_whose_sign_they_disagree_on": 0, "other_shifts_within_0.1_eV_of_zero_in_one_or_more": 2, "their_mean_span": "0.09 eV, or 12% of the shifts' mean size"}, "clean_face's_top_atoms'_binding_energies_in_r²SCAN_eV": ["O bonded to H and Si, 0.0 Å deep: 537.80", "O bonded to H and Si, 0.4 Å deep: 538.92", "Si bonded to 4 O, 1.7 Å deep: 108.88", "O bonded to 2 Si, 2.8 Å deep: 538.15"], "structure": {"about": "In Å, with z along the outward normal. The atoms with lines are numbered, and the rest of the species and the slab's nearest atoms follow.", "cell_ang": [[12.048, 0.0, 0.0], [-0.184, 12.041, 0.0], [0.0, 0.0, 22.0]], "atoms": ["Si1 0.00 0.00 0.00", "N2 0.59 1.29 -1.02", "C3 1.89 1.90 -0.62", "C4 3.10 1.15 -1.15", "O5 -1.00 -0.95 -0.87", "H -0.73 0.62 1.13", "H 1.11 -0.84 0.51", "H 0.62 1.04 -2.01", "H 1.91 2.94 -0.96", "H 1.91 1.94 0.47", "H 3.10 0.11 -0.82", "H 3.11 1.16 -2.24", "H 4.02 1.61 -0.80", "Si -1.94 -1.13 -2.15", "H -0.48 2.58 -0.94", "O -1.51 -0.01 -3.24", "O -1.71 -2.65 -2.74", "O -3.49 -0.86 -1.80", "O -1.11 3.37 -0.85", "O 1.49 2.70 -3.99", "O 1.73 0.05 -4.41", "Si 1.09 1.45 -4.98", "O 1.76 5.32 -2.94", "O -5.00 0.93 -0.45", "O -6.02 -1.13 -1.68", "O -0.52 1.43 -5.10", "Si 0.98 4.26 -3.90", "H -4.69 1.86 -0.55", "O 2.74 -2.28 -3.36", "O -0.03 5.84 -1.20", "Si -1.04 4.68 -1.79"]}, "run_times": ["the ground state of a slab in VASP, in PBEsol and then r²SCAN and then HSE06, with its answer to a field (112 atoms): 779 s on 16 vCPUs (AMD EPYC).", "a core hole of a slab in VASP, in PBEsol and then r²SCAN and then HSE06, 5 runs (112 atoms): 501 to 777 s each on 16 vCPUs (AMD EPYC, Intel Xeon)."]}